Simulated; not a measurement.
{"property": "adsorption energy beyond DFT", "adsorbate": "EtSH", "adsorbate_name": "ethanethiol", "adsorbate_formula": "C2H6S", "surface": "α-quartz SiO₂(0001) with 9.7 geminal silanols per nm²", "series": ["Adsorption of H2S and the thiols, RSH, on α-quartz SiO₂(0001) with 9.7 geminal silanols per nm², changing the group R", "Adsorption of ethyl compounds, EtX, on α-quartz SiO₂(0001) with 9.7 geminal silanols per nm², changing the head group X", "Adsorption of EtSH on hydroxylated SiO₂, changing its form and face", "Adsorption of EtSH on α-quartz SiO₂(0001), changing how the surface is ended"], "definition": "The energy of the slab with one adsorbate, less those of the relaxed clean slab and the free adsorbate, so that a negative one means binding. It has no zero-point, thermal or spin–orbit term.", "slab": "The slab was cut from the bulk crystal, with five planes of Si. Its lowest layers are held at the bulk's places, and their cut bonds are capped with OH. Its top was annealed with the learned potential PET-MAD-S 1.6, and r²SCAN+rVV10 then chose among several forms. Its cell has 35 Si, 84 O and 28 H, and one adsorbate on one side, which is 0.70 per nm².", "structures": "A value beyond DFT is from single points on r²SCAN+rVV10's lattice and structures, and not at its own minimum. The structure with the adsorbate is the lowest found in which it stays whole, from poses that learned potentials proposed. No atom of it is within bonding distance of the surface. It accepts 1 hydrogen bond.", "methods": {"RPA": "Exact exchange and the RPA's correlation on PBEsol's orbitals, with PAW, cutoffs of 570 eV for the orbitals and 200 eV for the response, and the DFT code's own corrections for that cutoff and for the mesh. It takes the whole slab, without spin, in a cell 24 Å high, with the Γ point, and the free adsorbate in a box. rSE adds renormalised single excitations.", "CCSD(T)-corrected": "The slab's value in RPA+rSE, plus CCSD(T)'s less RPA+rSE's on the slab's atoms that lie round the adsorbate, which are cut alike from the clean slab. With H on their 11 cut bonds they make a cluster of 3 separate pieces, 2 × H8O6Si3 and H4OSi. CCSD(T) is MP2, extrapolated from triple- and quadruple-zeta sets with half of the counterpoise correction, plus its difference from MP2 in the smaller set, with frozen cores, frozen natural orbitals and a tolerance of 1 meV. The sets are correlation-consistent, with diffuse functions on O and S. The cluster's RPA is extrapolated like its MP2, and its functionals take the larger set.", "the functionals": "Plane-wave PAW DFT, with a dipole correction and Gaussian smearing of 0.01 eV, extrapolated to none. r²SCAN+rVV10 relaxed the slabs at a cutoff of 570 eV with the Γ point. rev-vdW-DF2, RPBE-D3, HSE06-D3 and ωB97M-V are self-consistent single points on those structures, at 510 eV (570 for ωB97M-V). D3 is the dftd3 library's, with zero damping for RPBE and Becke–Johnson damping for HSE06. The free adsorbate is in a box, at Γ, relaxed from a conformer that the learned potential OrbMol chose. The DFT code's cutoffs are the middle of a smooth edge, and its single points have its search for lower electronic states. The slab's runs have no spin, and that with the adsorbate was tested for a magnetic state."}, "known_errors": {"beyond DFT": "Against 14 measured energies of small molecules on hydroxylated silica, CCSD(T)-corrected erred by 0.43 eV (79%) on average, nearly all by binding too strongly, which missed our marks; r²SCAN+rVV10 erred by 0.51 eV (95%) in the same cases. All but one set a powder against the best site of one patch of glass, which is a hollow or a strained Si. In tests of convergence alone, a finer mesh or a higher response cutoff moved the RPA by 0.01 eV (1%) on average. A larger cluster moved the corrected value by 0.01 eV (1%). It also keeps the difference between RPA+rSE in plane waves and in Gaussians, which was 0.02 eV (2%) on average and 0.09 eV at most.", "the functionals": "Against 14 measured energies of small molecules on hydroxylated silica, r²SCAN+rVV10 failed our check. It missed them by 0.51 eV on average (95% of their mean), mostly binding too strongly, and changes between like cases by 0.30 eV (326%). The other methods' errors in the energies were 83% in rev-vdW-DF2, 78% in RPBE-D3, 101% in HSE06-D3 and 93% in ωB97M-V. All but one of those cases set a powder against the best site of a small patch of glass, which has deep hollows and strained Si. They leave out additions across a Si–O bond, by a rule made after the first results. On quartz, the one crystal, r²SCAN+rVV10's error was 5%. In 76 adsorptions of molecules on silicon and, less often, its oxide and nitride, mostly weak ones, the mean differences from our values corrected to CCSD(T) were 8% (0.05 eV) for r²SCAN+rVV10, 10% for rev-vdW-DF2, 12% for ωB97M-V, 15% for RPBE-D3 and 17% for HSE06-D3. In 70 random cases, two searches that were at least as thorough as this one differed by over 0.05 eV in five (by up to 1.2 eV, or about 50%), and in a sixth only one of them found a minimum with the molecule whole. So a lower structure is missed in a few per cent or more. In 25 cases, 1.3 to 2 times the area moved the energy by 0.02 eV on average (1%), and 0.19 at most. In 27 cases on nine crystalline faces, a slab half as thick again moved it by 0.01 eV on average (1%) and 0.08 at most, but on rutile TiO₂(110) the thickness moved it by up to 0.3 eV (12%)."}, "adsorption_energy_eV": {"CCSD(T)-corrected": -0.34, "RPA+rSE": -0.37, "RPA": -0.26, "r²SCAN+rVV10": -0.44, "rev-vdW-DF2": -0.39, "RPBE-D3": -0.35, "HSE06-D3": -0.44, "ωB97M-V": -0.39}, "agreement": "All the methods agree on the sign.", "by_how_much_each_binds_more_than_that_CCSD(T)_value_percent": {"RPA+rSE": 9, "RPA": -24, "r²SCAN+rVV10": 29, "rev-vdW-DF2": 15, "RPBE-D3": 3, "HSE06-D3": 29, "ωB97M-V": 15}, "parts_of_RPA+rSE_eV": {"without_correlation": 0.41, "RPA_correlation": -0.67, "single_excitations": -0.11}, "the_cluster": {"adsorption_energy_on_it_alone_eV": {"r²SCAN+rVV10": -0.29, "ωB97M-V": -0.23, "Hartree–Fock": 0.28, "MP2": -0.23, "RPA": -0.13, "RPA+rSE": -0.23, "CCSD(T)": -0.21}, "the_slab's_CCSD(T)_value_with_r²SCAN+rVV10_in_place_of_RPA+rSE_eV": -0.36, "whole_counterpoise_correction_of_extrapolated_MP2_eV": 0.011, "largest_T1_diagnostic": 0.012, "structure": {"about": "In Å, with z along the outward normal. The cluster's last 11 H are its caps.", "adsorbate": ["C 0.00 0.00 0.00", "C -0.61 -1.26 0.59", "S 0.42 -2.75 0.40", "H -0.67 0.85 0.14", "H 0.96 0.24 0.47", "H 0.17 -0.12 -1.07", "H -0.83 -1.14 1.65", "H -1.54 -1.51 0.08", "H 1.39 -2.39 1.26"], "cluster": ["Si -0.06 0.49 -4.90", "Si 0.88 -4.23 -4.88", "O 1.02 1.57 -4.38", "O 1.92 -3.13 -4.33", "O 0.41 -5.07 -3.58", "O -0.52 -0.36 -3.61", "Si 2.92 -2.80 -3.09", "Si 1.95 1.97 -3.11", "Si -0.83 -6.00 -3.12", "Si -1.81 -1.22 -3.13", "Si -2.66 3.57 -3.12", "O 2.18 -1.81 -2.03", "O 1.02 2.87 -2.10", "O -1.80 -5.15 -2.11", "O -2.70 -0.25 -2.14", "H 1.56 -2.16 -1.35", "H 0.06 2.68 -2.13", "H -2.75 -5.37 -2.14", "H -3.66 -0.44 -2.14", "O 2.73 0.76 -2.38", "O -0.08 -7.25 -2.42", "O -1.22 -2.50 -2.38", "O -1.92 2.33 -2.40", "O 3.61 -4.08 -2.38", "H 2.38 -0.14 -2.19", "H -0.49 -8.12 -2.23", "H -1.60 -3.39 -2.29", "H -2.32 1.44 -2.25", "H 3.20 -4.96 -2.25", "H 0.59 -0.34 -5.94", "H -1.24 1.14 -5.51", "H 1.54 -5.08 -5.89", "H -0.31 -3.61 -5.51", "H 4.07 -2.02 -3.62", "H 3.07 2.82 -3.58", "H -1.64 -6.32 -4.32", "H -2.64 -1.49 -4.33", "H -3.49 3.24 -4.31", "H -1.51 4.40 -3.57", "H -3.50 4.39 -2.22"]}}, "run_times": ["r²SCAN+rVV10 and ωB97M-V on capped clusters or the free adsorbate, in a quadruple-zeta basis, in the DFT code (49 atoms): 15 s on one H200.", "r²SCAN+rVV10 and ωB97M-V on capped clusters or the free adsorbate, in a quadruple-zeta basis, in the DFT code (9 atoms): 4 s on 16 vCPUs (AMD EPYC).", "MP2 on capped clusters or the adsorbate, in triple- and quadruple-zeta bases, in the DFT code (49 atoms): 157 s on one H200.", "MP2 on capped clusters or the adsorbate, in triple- and quadruple-zeta bases, in the DFT code (9 atoms): 4 s on 16 vCPUs (AMD EPYC).", "the RPA on PBEsol's orbitals, for capped clusters or the adsorbate, in triple- and quadruple-zeta bases, in the DFT code (49 atoms): 150 s on one H200.", "the RPA on PBEsol's orbitals, for capped clusters or the adsorbate, in triple- and quadruple-zeta bases, in the DFT code (9 atoms): 6 s on 16 vCPUs (AMD EPYC).", "CCSD(T) on capped clusters or the free adsorbate, in a triple-zeta basis, in the DFT code (49 atoms): 48 s on one H200.", "CCSD(T) on capped clusters or the free adsorbate, in a triple-zeta basis, in the DFT code (9 atoms): 5 s on 16 vCPUs (AMD EPYC).", "the RPA on PBEsol's orbitals, in the DFT code (156 atoms): 75 s on one H200.", "the RPA on PBEsol's orbitals, in the DFT code (147 atoms): 77 s on one H100.", "the RPA on PBEsol's orbitals, for the free adsorbate, in the DFT code (9 atoms): 20 s on one H200."]}